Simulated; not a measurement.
{"material": "amorphous Ti₀.₇Sc₀.₃O₁.₅₉N₀.₁₈ on monolayer MoS₂", "family": "amorphous insulators on monolayer channels", "design": {"channel": "MoS2", "host": "Ti", "guest": "Sc", "share": 0.3, "nitrogen": 0.1}, "what": "one periodic stack of amorphous Ti₀.₇Sc₀.₃O₁.₅₉N₀.₁₈ and monolayer MoS₂, with two interfaces", "formula": "Mo12Sc13Ti30H8N9O70S24", "method": "A stack is periodic, with one perfect trigonal prismatic sheet of 12 formula units between the two faces of a film of the insulator. The film was melted and quenched alone by the learned potential PET-MAD, with every mass set to 25 u, and four hydrogens on each face, which extra anions balance (two H₂O in an oxide). Restraints kept it within 21 Å, the anions apart, and each hydrogen on an anion near its face. That potential, with D3's dispersion, laid the sheet on the film and set the stack's height. Then r²SCAN+rVV10 relaxed its atoms for up to about eight steps at Γ, and r²SCAN at one other k-point lined up the sheet and the film's middle by the potentials at their atoms. The insulator's edges are medians over 6 cells of the glass alone, which PET-MAD quenched and r²SCAN relaxed. They are from PBE0 with 1/ε∞ of exact exchange, in one snapshot of PET-MAD's zero-point and 300 K vibrations. The sheet is cut from the 2H crystal, as r²SCAN+rVV10 relaxes that. Its edges are the free sheet's in HSE06, each moved as spin–orbit coupling moves r²SCAN's. The code is our DFT code, but for the crystal, the spin–orbit shifts and the glass's ε∞, which are VASP's.", "check_against_measurements": {"summary": "This method failed its check, against 20 barriers for holes by photoemission on MoS₂ and WS₂ of one or more layers. A change of insulator was 1.31 eV off (root mean square), where 0.5 was allowed and predicting no change gives 1.28. The values were 1.0 eV off, and the worst, one each of TiO₂ and ZnO, 2.5 eV. Three changes of channel on silica were 0.95 eV off, against 0.57. Six conduction edges by internal photoemission were from 0.4 eV too low to 1.4 eV too high. These figures are from before hydrogen was tethered to the anions in the melt. The channel's gap, which the barrier for electrons subtracts, is unchecked, as are the density, the permittivity and the bonds.", "properties": {}}, "caveats": ["The barriers rest on the dipoles of the film's faces, which the potential and the assumed amount of hydrogen set, and the standard errors leave that out. The potential feels no long-range field, and nothing keeps a film unpolarised. So a stack's barriers are for the film's middle, between faces whose own can differ by 2 eV. An insulator that is grown on a sheet may meet it quite differently, and its screening of the sheet's gap isn't included.", "A stack has a gap if r²SCAN gives it over 0.3 eV at its one k-point. The others are averaged in, and the mean is unsound if they are the majority.", "By our own rule, a cell is partly crystallised if its cations' strongest Bragg peak is over half a perfect crystal's. Glassy ones have 0.15 to 0.4 of it, and some lie between.", "The hybrid's gaps of these glasses can miss those of real films by about 2 eV either way. Silica's is 9.9 eV against a measured 8.9 (Afanas'ev and Stesmans, 2000).", "The quick quench leaves defects in some films, such as molecules of water, or silicon with under four anions."], "against_photoemission": "This very pair wasn't compared. In the check's TiO₂ on monolayer MoS₂, the barrier for holes is within 0.1 eV of one group's measured value. In the check's TiO₂ on multilayer MoS₂, the barrier for holes is 2.49 eV above one group's measured value. Those two groups' measurements conflict by about 2.5 eV, once the calculated change with thickness is allowed for. Nitrogen moves the valence edge, and this design may miss by another amount.", "this_stack": {"electron_barrier_ev": 0.943, "hole_barrier_ev": 1.072, "r2scan_gap_at_one_k_point_ev": 2.016}, "mean_of_all_stacks": {"electron_barrier_ev": 0.881, "hole_barrier_ev": 1.134, "percent_with_a_gap": 100.0}, "partly_crystallised": false, "strongest_bragg_peak_of_the_cations": 0.426, "closest_pair_across_without_hydrogen": {"atoms": "S–O", "angstrom": 3.13}, "hydrogens_on_no_anion": 0, "oxygens_with_two_or_more_hydrogens": 0, "quench_ps": 14.7, "structure_from_learned_potential": {"lattice_angstrom": [[11.0, 0.0, 0.0], [-5.5, 9.526, 0.0], [0.0, 0.0, 23.545]], "sites_fractional": [["Mo", 0.1706, 0.6616, 0.0768], ["S", 0.8379, 0.329, 0.0104], ["S", 0.8379, 0.3284, 0.1422], ["Mo", 0.3395, 0.9953, 0.0775], ["S", 0.0042, 0.6624, 0.011], ["S", 0.0041, 0.6606, 0.1435], ["Mo", 0.1711, 0.1615, 0.0773], ["S", 0.8397, 0.8287, 0.0109], ["S", 0.8366, 0.8284, 0.1428], ["Mo", 0.3366, 0.4935, 0.0758], ["S", 0.0054, 0.1616, 0.0105], ["S", 0.0042, 0.1631, 0.1426], ["Mo", 0.5037, 0.8279, 0.0759], ["S", 0.1701, 0.4949, 0.0102], ["S", 0.1703, 0.494, 0.1423], ["Mo", 0.5051, 0.328, 0.0765], ["S", 0.1714, 0.9931, 0.0136], ["S", 0.1722, 0.9953, 0.1435], ["Mo", 0.6716, 0.6611, 0.0761], ["S", 0.3376, 0.3266, 0.0104], ["S", 0.3388, 0.3292, 0.1425], ["Mo", 0.8387, 0.9956, 0.0764], ["S", 0.5045, 0.6611, 0.0099], ["S", 0.5028, 0.6594, 0.1412], ["Mo", 0.6709, 0.1627, 0.0762], ["S", 0.337, 0.8287, 0.0105], ["S", 0.3386, 0.8284, 0.1427], ["Mo", 0.8381, 0.4951, 0.0767], ["S", 0.504, 0.1615, 0.0105], ["S", 0.506, 0.1632, 0.1428], ["Mo", 0.0042, 0.8271, 0.0779], ["S", 0.6719, 0.4946, 0.0104], ["S", 0.6712, 0.4951, 0.1425], ["Mo", 0.0039, 0.3279, 0.0762], ["S", 0.6718, 0.9956, 0.0102], ["S", 0.6711, 0.9965, 0.1415], ["O", 0.8667, 0.7097, 0.4014], ["O", 0.8162, 0.542, 0.6536], ["Sc", 0.8394, 0.8947, 0.4353], ["N", 0.2916, 0.6285, 0.3616], ["O", 0.1584, 0.8949, 0.3536], ["O", 0.4985, 0.5732, 0.3296], ["N", 0.6208, 0.3366, 0.7412], ["Ti", 0.9175, 0.4504, 0.6642], ["O", 0.3901, 0.2972, 0.7886], ["Sc", 0.419, 0.1373, 0.7381], ["O", 0.2124, 0.4285, 0.7679], ["O", 0.8231, 0.0695, 0.6132], ["Ti", 0.2583, 0.3603, 0.4831], ["O", 0.2095, 0.1711, 0.474], ["O", 0.6302, 0.8141, 0.2518], ["Ti", 0.4641, 0.7284, 0.3157], ["Ti", 0.9499, 0.187, 0.5511], ["O", 0.7044, 0.6245, 0.7447], ["N", 0.7096, 0.8184, 0.3542], ["O", 0.2553, 0.0726, 0.5704], ["O", 0.2117, 0.9957, 0.7706], ["O", 0.7339, 0.0075, 0.4313], ["O", 0.6539, 0.9013, 0.7586], ["Ti", 0.5012, 0.8906, 0.7092], ["Ti", 0.593, 0.4642, 0.7937], ["O", 0.5497, 0.6047, 0.825], ["O", 0.4167, 0.4383, 0.4377], ["Ti", 0.1777, 0.5611, 0.2987], ["O", 0.0139, 0.0163, 0.2612], ["O", 0.2915, 0.7306, 0.58], ["Ti", 0.8068, 0.8898, 0.2895], ["O", 0.9734, 0.7479, 0.7526], ["Sc", 0.0495, 0.1692, 0.3182], ["O", 0.2007, 0.7136, 0.7682], ["Ti", 0.0545, 0.9879, 0.545], ["O", 0.1158, 0.5651, 0.6664], ["O", 0.5772, 0.9372, 0.6422], ["N", 0.6031, 0.345, 0.4731], ["Sc", 0.6585, 0.1332, 0.5984], ["O", 0.8793, 0.7436, 0.292], ["O", 0.6701, 0.3331, 0.5835], ["O", 0.88, 0.8615, 0.5865], ["O", 0.6279, 0.9042, 0.5342], ["O", 0.0993, 0.6931, 0.4284], ["O", 0.057, 0.5123, 0.8366], ["Sc", 0.4041, 0.1622, 0.5039], ["Ti", 0.7145, 0.866, 0.5968], ["O", 0.0945, 0.3605, 0.5224], ["Ti", 0.2137, 0.2666, 0.7694], ["N", 0.7865, 0.5846, 0.5164], ["O", 0.9942, 0.024, 0.3817], ["O", 0.642, 0.6661, 0.4504], ["Ti", 0.6183, 0.0343, 0.48], ["O", 0.4107, 0.3649, 0.5403], ["O", 0.9732, 0.3572, 0.6081], ["O", 0.2442, 0.2065, 0.3543], ["Sc", 0.8731, 0.7504, 0.6751], ["O", 0.5942, 0.1302, 0.4187], ["Ti", 0.6928, 0.3326, 0.4011], ["O", 0.7262, 0.4802, 0.8394], ["O", 0.0292, 0.595, 0.3124], ["Ti", 0.9814, 0.7063, 0.4922], ["Ti", 0.6175, 0.371, 0.6607], ["O", 0.4409, 0.1999, 0.6559], ["Ti", 0.6621, 0.6275, 0.3763], ["O", 0.0172, 0.8966, 0.4705], ["O", 0.7406, 0.2629, 0.6694], ["N", 0.7948, 0.1732, 0.8179], ["O", 0.7312, 0.2517, 0.3318], ["O", 0.674, 0.7454, 0.6575], ["Ti", 0.4746, 0.6054, 0.6466], ["O", 0.013, 0.7749, 0.8611], ["Ti", 0.1754, 0.0596, 0.4047], ["Ti", 0.4218, 0.7429, 0.5279], ["O", 0.7698, 0.1917, 0.5237], ["N", 0.0829, 0.1553, 0.5924], ["O", 0.4881, 0.0538, 0.5436], ["N", 0.1349, 0.0414, 0.8872], ["O", 0.8985, 0.1746, 0.7199], ["O", 0.5001, 0.4535, 0.6576], ["O", 0.3435, 0.919, 0.6886], ["Ti", 0.6719, 0.7492, 0.7842], ["O", 0.3143, 0.0244, 0.4376], ["O", 0.4277, 0.6921, 0.7018], ["O", 0.527, 0.6738, 0.5722], ["O", 0.8616, 0.4062, 0.4375], ["O", 0.0919, 0.839, 0.6568], ["Ti", 0.7401, 0.2526, 0.7504], ["Sc", 0.0853, 0.4995, 0.4532], ["O", 0.2965, 0.5728, 0.4993], ["Ti", 0.8519, 0.0588, 0.7827], ["Sc", 0.9307, 0.5999, 0.8164], ["O", 0.3369, 0.6717, 0.2565], ["O", 0.6653, 0.4595, 0.3631], ["O", 0.8386, 0.8815, 0.819], ["Ti", 0.5806, 0.4952, 0.4959], ["O", 0.9254, 0.0454, 0.5052], ["O", 0.0875, 0.8145, 0.5503], ["O", 0.149, 0.3794, 0.3008], ["Sc", 0.3022, 0.2657, 0.6181], ["Ti", 0.1613, 0.8366, 0.7282], ["O", 0.4344, 0.8539, 0.4648], ["O", 0.8379, 0.0731, 0.3018], ["O", 0.9234, 0.9518, 0.7016], ["Ti", 0.0402, 0.9272, 0.8251], ["Ti", 0.154, 0.5097, 0.5876], ["O", 0.0511, 0.1293, 0.8019], ["Sc", 0.3127, 0.426, 0.3631], ["Ti", 0.9842, 0.112, 0.6673], ["Sc", 0.2604, 0.899, 0.6032], ["N", 0.9224, 0.4384, 0.7438], ["Ti", 0.7855, 0.415, 0.5192], ["Sc", 0.6799, 0.0489, 0.3557], ["O", 0.4807, 0.8998, 0.3411], ["O", 0.1527, 0.3644, 0.4206], ["O", 0.2804, 0.4678, 0.6166], ["Sc", 0.3151, 0.8547, 0.3996], ["Ti", 0.0042, 0.7233, 0.354], ["O", 0.5578, 0.0718, 0.7493], ["O", 0.1853, 0.2147, 0.6946], ["O", 0.0047, 0.5444, 0.5249], ["Ti", 0.1253, 0.5294, 0.753], ["H", 0.0739, 0.9759, 0.2602], ["H", 0.6143, 0.8412, 0.2146], ["H", 0.7853, 0.3105, 0.3008], ["H", 0.8884, 0.7066, 0.256], ["H", 0.0021, 0.413, 0.8452], ["H", 0.7323, 0.142, 0.8531], ["H", 0.1681, 0.144, 0.8932], ["H", 0.1679, 0.0022, 0.9184]]}, "structure_after_r2scan": {"lattice_angstrom": [[11.0, 0.0, 0.0], [-5.5, 9.526, 0.0], [0.0, 0.0, 23.545]], "sites_fractional": [["Mo", 0.071, 0.5711, 0.0693], ["S", 0.7385, 0.238, 0.0028], ["S", 0.7376, 0.2378, 0.1357], ["Mo", 0.2376, 0.9041, 0.0694], ["S", 0.9046, 0.5708, 0.0027], ["S", 0.9043, 0.5708, 0.1357], ["Mo", 0.071, 0.0707, 0.07], ["S", 0.7381, 0.7374, 0.0026], ["S", 0.7387, 0.7376, 0.1352], ["Mo", 0.2381, 0.405, 0.0702], ["S", 0.9057, 0.0713, 0.0029], ["S", 0.9036, 0.0703, 0.136], ["Mo", 0.4036, 0.7368, 0.0691], ["S", 0.0715, 0.4042, 0.0034], ["S", 0.0707, 0.4047, 0.1362], ["Mo", 0.4045, 0.2381, 0.0699], ["S", 0.0703, 0.904, 0.0036], ["S", 0.0712, 0.9033, 0.136], ["Mo", 0.571, 0.5711, 0.0692], ["S", 0.2377, 0.2388, 0.0043], ["S", 0.2377, 0.2377, 0.1365], ["Mo", 0.7385, 0.9044, 0.0689], ["S", 0.4037, 0.5702, 0.003], ["S", 0.4055, 0.5718, 0.136], ["Mo", 0.5713, 0.0719, 0.0691], ["S", 0.2371, 0.7374, 0.0027], ["S", 0.2375, 0.7375, 0.1356], ["Mo", 0.7378, 0.4044, 0.0692], ["S", 0.4043, 0.0717, 0.0031], ["S", 0.4046, 0.0709, 0.1357], ["Mo", 0.9047, 0.7373, 0.0692], ["S", 0.5706, 0.4041, 0.003], ["S", 0.5716, 0.4051, 0.1358], ["Mo", 0.9044, 0.2374, 0.0696], ["S", 0.571, 0.9043, 0.0028], ["S", 0.5705, 0.9045, 0.1343], ["O", 0.9028, 0.7346, 0.4091], ["O", 0.8429, 0.5714, 0.6576], ["Sc", 0.8676, 0.9229, 0.4383], ["N", 0.3156, 0.6471, 0.3636], ["O", 0.1818, 0.919, 0.3547], ["O", 0.5282, 0.5989, 0.3321], ["N", 0.648, 0.3644, 0.7432], ["Ti", 0.9448, 0.4789, 0.6653], ["O", 0.4188, 0.3253, 0.7912], ["Sc", 0.4463, 0.1655, 0.7399], ["O", 0.2397, 0.4528, 0.7671], ["O", 0.8516, 0.0991, 0.615], ["Ti", 0.2882, 0.3877, 0.4858], ["O", 0.2382, 0.1976, 0.4763], ["O", 0.6493, 0.8311, 0.2522], ["Ti", 0.4854, 0.7479, 0.3172], ["Ti", 0.9797, 0.2157, 0.5532], ["O", 0.7288, 0.6533, 0.7481], ["N", 0.7402, 0.8516, 0.3558], ["O", 0.2822, 0.0968, 0.5733], ["O", 0.2403, 0.0233, 0.7733], ["O", 0.7647, 0.0351, 0.4333], ["O", 0.6824, 0.9273, 0.7611], ["Ti", 0.5295, 0.9189, 0.7112], ["Ti", 0.6239, 0.4933, 0.7974], ["O", 0.5794, 0.631, 0.8304], ["O", 0.4426, 0.4595, 0.4389], ["Ti", 0.2014, 0.5793, 0.301], ["O", 0.0368, 0.0222, 0.2645], ["O", 0.3147, 0.7555, 0.5811], ["Ti", 0.8277, 0.9107, 0.2891], ["O", 0.9987, 0.7824, 0.7573], ["Sc", 0.0772, 0.1865, 0.3178], ["O", 0.2102, 0.7334, 0.7737], ["Ti", 0.0803, 0.0132, 0.5478], ["O", 0.1432, 0.5918, 0.6688], ["O", 0.6063, 0.966, 0.6439], ["N", 0.6323, 0.3657, 0.4739], ["Sc", 0.6873, 0.1635, 0.6002], ["O", 0.8791, 0.7458, 0.3015], ["O", 0.706, 0.3641, 0.5854], ["O", 0.9079, 0.8925, 0.5906], ["O", 0.6574, 0.9303, 0.5347], ["O", 0.1334, 0.7211, 0.4289], ["O", 0.0801, 0.5273, 0.8387], ["Sc", 0.4304, 0.1867, 0.5062], ["Ti", 0.7391, 0.8945, 0.5995], ["O", 0.1232, 0.3899, 0.5236], ["Ti", 0.2423, 0.292, 0.771], ["N", 0.8134, 0.6094, 0.5167], ["O", 0.0203, 0.0531, 0.3847], ["O", 0.6703, 0.6866, 0.4469], ["Ti", 0.6489, 0.0641, 0.4813], ["O", 0.441, 0.3907, 0.5415], ["O", 0.0003, 0.3851, 0.6093], ["O", 0.2699, 0.2284, 0.3559], ["Sc", 0.8971, 0.7778, 0.6785], ["O", 0.6222, 0.1525, 0.4184], ["Ti", 0.7246, 0.3571, 0.4013], ["O", 0.762, 0.5124, 0.8408], ["O", 0.0556, 0.6177, 0.3141], ["Ti", 0.0076, 0.7318, 0.4922], ["Ti", 0.646, 0.3991, 0.6632], ["O", 0.4729, 0.226, 0.6571], ["Ti", 0.7013, 0.6583, 0.3732], ["O", 0.051, 0.9286, 0.4722], ["O", 0.7688, 0.2912, 0.6719], ["N", 0.8242, 0.2007, 0.8185], ["O", 0.7647, 0.2731, 0.3333], ["O", 0.7003, 0.7704, 0.6596], ["Ti", 0.5021, 0.6329, 0.6495], ["O", 0.0454, 0.8054, 0.8655], ["Ti", 0.1997, 0.0842, 0.4086], ["Ti", 0.4494, 0.772, 0.5294], ["O", 0.7988, 0.22, 0.5247], ["N", 0.1127, 0.1851, 0.5943], ["O", 0.5204, 0.0829, 0.5445], ["N", 0.1776, 0.0724, 0.8891], ["O", 0.9338, 0.2071, 0.7219], ["O", 0.5263, 0.479, 0.6592], ["O", 0.3667, 0.9402, 0.6912], ["Ti", 0.7, 0.777, 0.7898], ["O", 0.3427, 0.0512, 0.439], ["O", 0.4535, 0.7206, 0.7043], ["O", 0.5528, 0.7054, 0.5761], ["O", 0.8945, 0.4345, 0.4366], ["O", 0.1141, 0.8633, 0.6603], ["Ti", 0.7675, 0.2807, 0.7525], ["Sc", 0.1169, 0.5253, 0.4535], ["O", 0.3281, 0.6007, 0.5007], ["Ti", 0.8835, 0.0858, 0.7834], ["Sc", 0.9688, 0.6312, 0.8194], ["O", 0.3576, 0.689, 0.2581], ["O", 0.6993, 0.4856, 0.3637], ["O", 0.8687, 0.9121, 0.8229], ["Ti", 0.6091, 0.5165, 0.4936], ["O", 0.9541, 0.072, 0.5076], ["O", 0.1075, 0.8394, 0.553], ["O", 0.1747, 0.3978, 0.3026], ["Sc", 0.332, 0.2918, 0.6201], ["Ti", 0.1862, 0.8632, 0.7314], ["O", 0.4626, 0.8817, 0.4662], ["O", 0.8662, 0.0958, 0.2994], ["O", 0.9455, 0.9798, 0.706], ["Ti", 0.0693, 0.9539, 0.8279], ["Ti", 0.1828, 0.537, 0.5892], ["O", 0.0807, 0.155, 0.8051], ["Sc", 0.341, 0.446, 0.3644], ["Ti", 0.0119, 0.1387, 0.6692], ["Sc", 0.279, 0.9191, 0.6063], ["N", 0.9488, 0.4668, 0.7451], ["Ti", 0.8162, 0.4407, 0.5202], ["Sc", 0.7098, 0.0687, 0.3567], ["O", 0.5074, 0.9212, 0.3424], ["O", 0.1832, 0.3905, 0.4229], ["O", 0.3072, 0.4937, 0.6182], ["Sc", 0.3475, 0.8865, 0.4008], ["Ti", 0.0353, 0.7441, 0.3593], ["O", 0.5849, 0.0992, 0.7503], ["O", 0.2149, 0.2346, 0.6967], ["O", 0.0326, 0.5724, 0.5243], ["Ti", 0.149, 0.5523, 0.7545], ["H", 0.0929, 0.9779, 0.2696], ["H", 0.6253, 0.8549, 0.2157], ["H", 0.8246, 0.331, 0.3032], ["H", 0.8661, 0.6845, 0.2699], ["H", 0.0195, 0.4274, 0.8457], ["H", 0.7598, 0.1675, 0.8532], ["H", 0.2223, 0.178, 0.89], ["H", 0.2273, 0.0395, 0.9159]]}, "definitions": "The barrier for holes is the channel's valence edge less the insulator's, and that for electrons is the insulator's conduction edge less the channel's. By our own rule, the glass's valence edge passes over one filled level for every 20 anions, which in oxides usually puts it 0.2 to 0.7 eV under the highest, and with nitrogen can put it further. Its conduction edge passes over up to as many empty levels that are spread over fewer than ten atoms.", "run_times": ["r²SCAN and HSE06 on the channel in our DFT code, 2 runs (3 to 12 atoms): 8 to 30 s each on 16 vCPUs (AMD EPYC, Intel Xeon).", "melt, quench and vibrations of the glass with PET-MAD, 6 runs (102 atoms): 2,116 to 2,300 s each on 4 vCPUs (AMD EPYC).", "r²SCAN relaxation of the glass in our DFT code, 6 runs (102 atoms): 143 to 603 s each on 16 vCPUs (AMD EPYC, Intel Xeon).", "levels of the glass in our DFT code, once with HSE06 and twice with dielectric-dependent PBE0, 6 runs (102 atoms): 251 to 407 s each on 16 vCPUs (AMD EPYC, Intel Xeon).", "melt and quench of the film with PET-MAD, 16 runs (130 atoms): 1,699 to 2,487 s each on 4 vCPUs (AMD EPYC).", "relaxation of the sheet on the film with PET-MAD and D3, 16 runs (166 atoms): 475 to 849 s each on 4 vCPUs (AMD EPYC).", "r²SCAN+rVV10 relaxation of the stack in our DFT code, 16 runs (166 atoms): 68 to 219 s each on 16 vCPUs (AMD EPYC, Intel Xeon)."]}